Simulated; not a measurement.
{"formula": "Na6O(PO4)Br", "space_group": "F-43m", "property": "spin–orbit splittings at the band edges", "method": {"name": "r²SCAN with spin–orbit coupling", "program": "dft", "known_error": "In our tests on 11 semiconductors with no atom heavier than tellurium, r²SCAN's split-off energies were typically 5% under the measured ones (in Carrier and Wei, arXiv:cond-mat/0403409), while its gaps are usually too narrow, and its spin splittings have had only one test against measurement (Sakano et al., arXiv:1205.3005)."}, "notes": ["The bands, and so the gap, were made self-consistent with spin–orbit coupling, with no atom moved.", "The remaining notes are on the crystal's structure and ground state.", "The gap in r²SCAN is typically 20 to 30% too narrow, by our tests."], "structure": {"cell": {"a": 9.378}, "sites": [["Na", "24f", 0.2359, 0, 0], ["P", "4c", 0.25, 0.25, 0.25], ["O", "4a", 0, 0, 0], ["O", "16e", 0.3456, 0.3456, 0.3456], ["Br", "4d", 0.75, 0.75, 0.75]], "relaxed_in": "r²SCAN", "starting_structure": "a calculated one, made by putting other elements into a structure from the Materials Project or the Crystallography Open Database and relaxing it with the learned potential PET-OMat"}, "values": {"r²SCAN_gap_without_the_coupling_eV": 3.01, "r²SCAN_gap_with_the_coupling_eV": 3.01, "valence_top_at": "W", "conduction_bottom_at": "Γ", "valence_spin_splitting_meV": 8, "conduction_spin_splitting_meV": 0, "conduction_spin_splitting_coefficient_α_eV_Å": "under 0.05"}, "ground_state": {"method": "r²SCAN", "program": "dft", "energy_above_hull_meV_per_atom": 18, "magnetic_order": "none"}, "notes_on_the_results": {"notes": ["Without the coupling, the valence edge at W has three levels within 62 meV. With it, the second pair of levels there lies 54 meV lower than the first, and the third 71 meV lower. The closest fit to one threefold level has a split-off energy of 22 meV. That doesn't count as a value, since unrelated levels can fit so small an energy by chance.", "Without the coupling, the conduction edge isn't a threefold level that lies clear of the other bands, so it gets no split-off energy.", "Spins at the valence edge: the band's two branches lie 8.2 meV apart. The edge is a valley away from the k-points at which time reversal makes them meet, so it has no linear coefficient.", "Spins at the conduction edge: the band's two branches lie within 1 meV of each other. Near Γ they have no splitting that is linear in k, or one with a coefficient under 0.05 eV Å."]}, "run_times": {"this_property": ["r²SCAN+SOC single point with band energies (13 atoms, 4×4×4 k-mesh, with a search for the band edges over many further k-points): 14 s on 16 vCPUs (AMD EPYC)."]}}